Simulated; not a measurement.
{"formula": "Cs4Ac3BiS8", "space_group": "R-3m", "property": "Bader charges", "method": {"name": "r²SCAN+rVV10, with Bader's analysis of the density", "program": "our DFT code", "known_error": "In our tests on over 100 crystals, our DFT code's and VASP's mean charges of an element differed by 0.01 e in the median, and by about 0.3 e at most, in perchlorates, where our DFT code's match a calculation with all the electrons."}, "notes": ["Sites are numbered by element in the order of the structure's list, and are given only where an element's atoms differ by 0.05 e or more.", "A Bader charge is not an oxidation state: in a salt it's usually smaller, and in an alloy it also counts how the atoms share the space.", "Our own script averages the atoms' charges, and gives any maximum of the density on a bond between two like atoms of a non-metal or metalloid to those atoms.", "The values leave out spin–orbit coupling.", "The remaining notes are on the crystal's structure and ground state.", "Without spin–orbit coupling, the gap in r²SCAN+rVV10 of a compound of Pb, Bi or Po can be far wider than the real one, as it is in PbTe and Bi₂Te₃.", "With spin–orbit coupling a gap in r²SCAN+rVV10 is usually too narrow, so it needn't be nearer the real one than the gap without."], "values": {"mean_charges_e": {"Cs": 0.79, "Bi": 1.37, "Ac": 2.06, "S": -1.34}, "charges_of_unlike_sites_e": {"S1": -1.42, "S2": -1.31}, "mean_basin_volumes_Å3": {"Cs": 38.4, "Bi": 23.7, "Ac": 25.2, "S": 35.3}}, "structure": {"cell": {"a": 8.758, "c": 24.181}, "sites": [["Cs", "3a", 0, 0, 0], ["Cs", "9e", 0.5, 0, 0], ["Bi", "3b", 0, 0, 0.5], ["Ac", "9d", 0.5, 0, 0.5], ["S", "6c", 0, 0, 0.2323], ["S", "18h", 0.1616, 0.8384, 0.5644]], "relaxed_in": "r²SCAN+rVV10", "starting_structure": "a calculated one from the Alexandria database"}, "ground_state": {"method": "r²SCAN+rVV10", "program": "our DFT code", "energy_above_hull_meV_per_atom": 7, "magnetic_order": "none"}, "run_times": {"this_property": ["Our DFT code, r²SCAN+rVV10 single point with Bader charges (16 atoms, 108 k-points): 25 s on 16 vCPUs (Intel Xeon)."]}}